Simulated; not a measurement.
{"formula": "Li2AgUCl8", "space_group": "P-1", "property": "effective masses", "method": {"name": "r²SCAN+U without spin–orbit coupling or phonons, as the bare bands' conductivity masses, averaged over each edge's carriers at 300 K", "program": "The DFT code and BoltzTraP2 26.3.1"}, "notes": ["A carrier's mass is the harmonic mean over directions.", "The distance to the next band is the least at one k-point, among the states within 0.1 eV of the edge.", "A density-of-states mass is that of one band with both spins which would hold as many carriers.", "The moments are held in their order, which a real crystal may have lost at 300 K. Another order, even of nearly the same energy, can halve or double a heavy mass.", "Values are capped at 50 mₑ. A heavier mass is only rough, and the interpolation's noise can make it far too light.", "These masses can depend strongly on the U, and with the same U two codes differed by a quarter in one of our tests. Real carriers in such a crystal may hop as small polarons, which are left out.", "In reality an actinide's 5f bands are much changed by spin–orbit coupling and by correlation, which are left out, so the figures for any edge that is made of them are only a rough guide.", "Coordinates of k are in the reciprocal axes of the conventional cell.", "The remaining notes are on the crystal's structure and ground state.", "The ground state's moments on uranium are the spins alone, without the orbital moments that spin–orbit coupling brings. The real moments on uranium, and their order, may be quite different, or they may vanish.", "In our tests on UO₂, CeO₂ and CeF₃, the gap in r²SCAN+U was about 1 to 3 eV too narrow (against the measured gaps in Chen and Kaltsoyannis, J. Phys. Chem. C 126, 11426, 2022; Lukens et al., Chemical Science, 2023; and Itoh et al., Journal of Luminescence, 2009).", "With spin–orbit coupling a gap in r²SCAN+U is usually too narrow, so it needn't be nearer the real one than the gap without.", "r²SCAN+U can choose the wrong magnetic order, or give one to a crystal that really has none."], "caution": "Some of these results are doubtful; see the notes after them.", "structure": {"cell": {"a": 6.388, "b": 6.735, "c": 8.694, "alpha": 70.02, "beta": 86.6, "gamma": 71.88}, "sites": [["Li", "2i", 0.4396, 0.3639, 0.1661], ["Ag", "1a", 0, 0, 0], ["U", "1b", 0, 0, 0.5], ["Cl", "2i", 0.0868, 0.223, 0.6515], ["Cl", "2i", 0.1043, 0.248, 0.2272], ["Cl", "2i", 0.3762, 0.7458, 0.045], ["Cl", "2i", 0.3957, 0.7432, 0.5584]], "relaxed_in": "r²SCAN+U (U = 1 eV on uranium)", "starting_structure": "a calculated one from the Alexandria database"}, "values": {"electron_mass_mₑ": 17, "electron_masses_by_direction_mₑ": {"at 18° from the normal to the ab plane": 7.8, "at 8° from [1−10]": 33, "at 18° from [110]": "over 50"}, "electron_density_of_states_mass_mₑ": 9.1, "effective_density_of_conduction_states_at_300_K_per_cm3": 6.9e+20, "conduction_bottom_at": "zone-boundary point k = (0.5, 0.5, 0)", "distance_to_the_next_conduction_band_of_its_spin_eV": 0.01, "distance_to_the_conduction_bottom_of_the_other_spin_eV": 0.51, "hole_mass_mₑ": 6.1, "hole_masses_by_direction_mₑ": {"at 4° from c": 2.6, "at 18° from the normal to the bc plane": 13, "at 25° from [110]": 39}, "hole_density_of_states_mass_mₑ": 6.5, "effective_density_of_valence_states_at_300_K_per_cm3": 4.1e+20, "valence_top_at": "zone-boundary point k = (0, 0.5, 0.5)", "distance_to_the_next_valence_band_of_its_spin_eV": 0.58, "distance_to_the_valence_top_of_the_other_spin_eV": 0.0}, "ground_state": {"method": "r²SCAN+U", "program": "dft", "energy_above_hull_meV_per_atom": 45, "magnetic_order": "ferromagnetic", "kind_of_order_is_decided_in_this_method": false}, "notes_on_the_results": {"notes": ["Electrons, whose edge lies at the zone-boundary point k = (0.5, 0.5, 0): 7.75 mₑ at 18° from the normal to the ab plane, 32.6 at 8° from [1−10] and 80 at 18° from [110], with a harmonic mean of 17.4. Their density-of-states mass, that of one band with both spins which would hold as many carriers as all their valleys do, is 9.07 mₑ. At the edge's own wavevector, the next band of its spin lies 0.10 eV higher. Among the states within 0.1 eV of the edge, that vertical distance falls to about 0.01 eV. The other spin's edge lies about 0.51 eV higher.", "HSE06 puts the conduction bottom at zone-boundary point k = (0, 0, 0.5), so the electrons' masses may differ from these.", "The gap of these bands, 0.96 eV, is well under HSE06's, 2.14, so their edges may be other states than the real ones, or have other shapes.", "The remaining notes are on the crystal's structure and ground state.", "The magnetic order is undecided, since the lowest states are too close to rank with confidence."], "on_the_method": {"known_error": "We have no test on magnets or on bands as narrow as its electrons' and holes', whose masses depend strongly on the functional and the U, and whose real carriers often hop as small polarons."}}, "run_times": {"this_property": ["r²SCAN+U single point with band energies, 4 runs (12 atoms, 144 k-points, spin-polarised): from 84 s (bands at 86 k-points) to 3.9 min (bands at 306 k-points) on 16 vCPUs (Intel Xeon), summing to 9.1 min.", "BoltzTraP2, band interpolation and Boltzmann transport (12 atoms, 8 bands, 352 irreducible k-points): 4 s on 4 vCPUs (AMD EPYC).", "Together these used 2.4 vCPU-hours."]}}